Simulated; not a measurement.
{"material": "R-3m Bi₃Se₄(0001) on P6₃/mmc Ti₂GaC(0001)", "family": "joints between two conductors", "design": {"substrate": "Ti2GaC", "film": "Bi3Se4", "fit": 1}, "method": "One abrupt interface between two stoichiometric slabs in vacuum, at 0 K, with the film strained to the substrate. Indices are on the axes of each space group's standard setting. Each crystal was relaxed beforehand in r²SCAN+rVV10 in VASP. The learned potential PET-MAD ranked its faces and endings, and with D3 chose the arrangement, and but for magnetic metals and some other magnets set the film's thinning and inner displacements and each slab's far face, which DFT holds as they are. r²SCAN+rVV10 in our DFT code (PAW, 480 eV, dipole correction) relaxed up to 6 Å on each side of the interface, and the same atoms of each slab alone, for up to three pairs of endings. The values are those of the pair with the highest work of separation less the cost of its two cuts, which is the potential's less what the bare slabs gain in DFT.", "check_against_measurements": {"summary": "The works were compared with published values for 30 pairs. The 6 pairs of solid elements, whose values rest on estimated surface energies, were 0.27 J/m² off (root mean square), but the 24 of a metal on a carbide, nitride or boride, mostly measured as liquid drops and then raised by 28% (the median by which the solid metals' calculated surface energies exceed their liquids' measured surface tensions), were 1.3 J/m² too high on average, and their differences hardly beat predicting none (1.15 against 1.26 J/m²). The work functions of 41 faces, nearly all of elements, were 0.31 eV off, and 0.11 eV too low on average. Works between other compounds, and the distance, are unchecked. About a fifth of the library was added after this comparison: most of its magnets, ordered alloys and semimetals, every crystal of over 24 atoms, and those with Pr, Nd or a noble gas.", "properties": {"work of separation": {"bar": "missed, with an error in a change of 1.18 J/m², against a bar of 0.45 and 1.44 for predicting no change", "least_change_taken_as_resolved": "1.45 J/m²"}, "contact potential": {"bar": "missed, with an error in a change of 0.41 eV, against a bar of 0.30 and 0.82 for predicting no change", "least_change_taken_as_resolved": "0.45 eV"}}}, "warnings": ["Nothing tests how far the two crystals would react in time, or whether this interface could be grown. Other faces, endings or oxygen contents can give very different values."], "caution": "Some of these results are doubtful; see the notes after them.", "substrate": {"formula": "Ti2GaC", "space_group": "P6_3/mmc", "lattice_lengths_A": [3.064, 3.064, 13.316], "face": "(0001)", "cells_in_the_ending": 1, "outer_planes_before_relaxing": "Ga, Ti at 2.2 Å", "on_the_relaxed_bare_face": "each element's outermost atom lies at a depth of 0.0 Å for Ga, 2.1 Å for Ti and 3.3 Å for C", "bare_work_function_eV": 4.55}, "film": {"formula": "Bi3Se4", "space_group": "R-3m", "lattice_lengths_A": [4.327, 4.327, 37.874], "face": "(0001)", "cells_in_the_ending": 1, "outer_planes_before_relaxing": "Se, Bi at 1.4 Å", "on_the_relaxed_bare_face": "each element's outermost atom lies at a depth of 0.0 Å for Se and 1.5 Å for Bi", "note": "The lattice lengths are the unstrained crystal's, and the bare levels the strained film's.", "bare_work_function_eV": 4.38}, "fit": "7 cells of Bi₃Se₄(0001) on 13 of Ti₂GaC(0001), with [5-4-10] along [7-5-20], in 105.7 Å² and 153 atoms; the film is strained by −3.5% and −3.5% in the plane and +5.6% along its normal", "values": {"work_of_separation_J_per_m2": 1.18, "shortest_distance_across_A": 2.4, "contact_potential_eV": -0.16}, "standard_errors": {}, "definitions": {"work_of_separation_J_per_m2": "The energy to part the interface into two relaxed slabs, with the film still strained.", "shortest_distance_across_A": "The shortest distance between an atom of the substrate and one of the film.", "contact_potential_eV": "The film's work function less the substrate's, on the bare faces that join."}, "search": ["the learned potential PET-MAD, with D3's dispersion, relaxed 32 placings of 2 pairs of endings, and has a work of separation of 1.17 J/m² for this one", "Ti₂GaC ends, before relaxing and in one cell of its face, in Ga, Ti at 2.2 Å", "Bi₃Se₄ ends, before relaxing and in one cell of its face, in Se, Bi at 1.4 Å"], "other_endings": [], "bonding": "shortest distance across 2.40 Å (Se–Ga, the film's atom first); contacts within 1.17 times their covalent radii and 0.7 Å of both atoms' shortest: Se–Ga 15.1 per nm² at 2.40–2.73 Å", "structure": {"cell_A": [[-3.064, 10.615, 0.0], [-7.661, -7.961, 0.0], [0.0, 0.0, 38.4]], "symbols": "Ti C Ti Ga Ti C Ti Ga Ti C Ti Ga Ti C Ti Ga Ti C Ti Ga Ti C Ti Ga Ti C Ti Ga Ti C Ti Ga Ti C Ti Ga Ti C Ti Ga Ti C Ti Ga Ti C Ti Ga Ti C Ti Ga Ti C Ti Ga Ti C Ti Ga Ti C Ti Ga Ti C Ti Ga Ti C Ti Ga Ti C Ti Ga Ti C Ti Ga Ti C Ti Ga Ti C Ti Ga Ti C Ti Ga Ti C Ti Ga Ti C Ti Ga Ti C Ti Ga Se Bi Se Bi Se Bi Se Se Bi Se Bi Se Bi Se Se Bi Se Bi Se Bi Se Se Bi Se Bi Se Bi Se Se Bi Se Bi Se Bi Se Se Bi Se Bi Se Bi Se Se Bi Se Bi Se Bi Se", "substrate_atoms": 104, "positions_from_the_learned_potential_A": [[-6.13, -3.54, 6.56], [-6.13, -5.31, 7.7], [-4.59, -4.42, 8.84], [-6.13, -3.54, 11.01], [-4.6, -4.44, 13.16], [-6.13, -5.32, 14.32], [-6.12, -3.54, 15.42], [-4.6, -4.28, 17.57], [-7.66, -0.88, 6.56], [-7.66, -2.65, 7.7], [-6.13, -1.77, 8.84], [-7.66, -0.88, 11.01], [-6.14, -1.76, 13.16], [-7.67, -2.66, 14.3], [-7.65, -0.89, 15.48], [-6.18, -1.81, 17.52], [-9.19, 1.77, 6.56], [-9.19, -0.0, 7.7], [-7.66, 0.89, 8.84], [-9.19, 1.77, 11.01], [-7.66, 0.88, 13.18], [-9.19, -0.0, 14.32], [-9.2, 1.75, 15.49], [-7.71, 0.68, 17.62], [-4.6, -0.88, 6.56], [-4.59, -2.65, 7.7], [-3.06, -1.77, 8.84], [-4.6, -0.88, 11.01], [-3.06, -1.77, 13.15], [-4.6, -2.65, 14.27], [-4.59, -0.89, 15.44], [-3.04, -1.75, 17.58], [-6.13, 1.77, 6.56], [-6.13, -0.0, 7.7], [-4.59, 0.89, 8.84], [-6.13, 1.77, 11.01], [-4.59, 0.88, 13.16], [-6.13, 0.0, 14.31], [-6.12, 1.77, 15.43], [-4.41, 0.8, 17.55], [-7.66, 4.42, 6.56], [-7.66, 2.65, 7.7], [-6.13, 3.54, 8.84], [-7.66, 4.42, 11.01], [-6.14, 3.53, 13.17], [-7.66, 2.65, 14.34], [-7.65, 4.43, 15.49], [-6.33, 3.6, 17.68], [-3.06, 1.77, 6.56], [-3.06, -0.0, 7.7], [-1.53, 0.89, 8.84], [-3.06, 1.77, 11.01], [-1.53, 0.88, 13.17], [-3.06, -0.0, 14.31], [-3.07, 1.78, 15.47], [-1.49, 0.93, 17.67], [-4.6, 4.42, 6.56], [-4.59, 2.65, 7.7], [-3.06, 3.54, 8.84], [-4.6, 4.42, 11.01], [-3.07, 3.53, 13.16], [-4.6, 2.65, 14.3], [-4.6, 4.42, 15.41], [-3.16, 3.35, 17.59], [-6.13, 7.08, 6.56], [-6.13, 5.31, 7.7], [-4.59, 6.19, 8.84], [-6.13, 7.08, 11.01], [-4.6, 6.19, 13.15], [-6.14, 5.3, 14.3], [-6.14, 7.07, 15.41], [-4.61, 6.4, 17.46], [-7.66, -6.19, 6.56], [-10.72, 2.65, 7.7], [-9.19, 3.54, 8.84], [-7.66, -6.19, 11.01], [-9.19, 3.53, 13.19], [-3.07, 10.6, 14.33], [-7.69, -6.2, 15.46], [-9.32, 3.5, 17.57], [-1.53, 4.42, 6.56], [-1.53, 2.65, 7.7], [-7.66, -4.42, 8.84], [-1.53, 4.42, 11.01], [-7.66, -4.43, 13.16], [-1.54, 2.66, 14.31], [-1.54, 4.42, 15.44], [-7.4, -4.54, 17.47], [-3.06, 7.08, 6.56], [-3.06, 5.31, 7.7], [-9.19, -1.77, 8.84], [-3.06, 7.08, 11.01], [-9.19, -1.77, 13.17], [-3.06, 5.3, 14.29], [-3.06, 7.06, 15.43], [-9.19, -1.6, 17.68], [-1.53, -0.88, 6.56], [-4.59, 7.96, 7.7], [-3.06, 8.85, 8.84], [-1.53, -0.88, 11.01], [-3.06, 8.84, 13.17], [-4.6, 7.96, 14.3], [-1.54, -0.89, 15.46], [-3.29, 8.87, 17.58], [-2.47, 0.48, 31.84], [-2.69, 2.88, 30.34], [-4.66, 1.49, 28.26], [-4.88, 3.89, 26.53], [-2.68, 2.85, 24.97], [-5.57, 4.57, 21.99], [-4.7, 4.68, 19.22], [-4.22, -3.31, 31.84], [-4.44, -0.91, 30.34], [-6.41, -2.3, 28.26], [-6.63, 0.1, 26.53], [-4.44, -0.91, 24.98], [-7.56, -3.26, 21.65], [-6.13, 1.54, 19.22], [-3.13, 7.69, 31.84], [-3.34, 10.09, 30.34], [-2.25, -1.92, 28.26], [-2.47, 0.48, 26.53], [-3.35, 10.08, 24.95], [-3.36, 8.26, 22.01], [-2.0, 0.66, 19.99], [-9.04, 3.52, 31.84], [-6.19, -4.7, 30.34], [-8.16, -6.09, 28.26], [-8.38, -3.69, 26.53], [-6.2, -4.7, 24.93], [-7.81, -6.34, 21.83], [-8.84, -3.59, 19.16], [-4.88, 3.9, 31.84], [-5.09, 6.3, 30.34], [-7.07, 4.91, 28.26], [-4.22, -3.31, 26.53], [-5.13, 6.32, 24.95], [-3.28, -3.14, 22.09], [-4.45, -2.59, 19.44], [-8.38, -3.69, 31.84], [-8.6, -1.29, 30.34], [-2.91, 5.28, 28.26], [-3.13, 7.68, 26.53], [-8.58, -1.27, 24.96], [-2.58, 5.41, 22.88], [-9.72, 0.16, 19.52], [-6.63, 0.1, 31.84], [-6.85, 2.5, 30.34], [-8.82, 1.11, 28.26], [-9.04, 3.51, 26.53], [-6.85, 2.49, 24.94], [-7.98, 2.71, 21.92], [-8.87, 4.34, 19.8]], "relaxed_positions_A": [[-6.13, -3.54, 6.56], [-6.13, -5.31, 7.7], [-4.59, -4.42, 8.84], [-6.13, -3.54, 11.01], [-4.6, -4.43, 13.18], [-6.13, -5.31, 14.34], [-6.12, -3.53, 15.44], [-4.59, -4.28, 17.57], [-7.66, -0.88, 6.56], [-7.66, -2.65, 7.7], [-6.13, -1.77, 8.84], [-7.66, -0.88, 11.01], [-6.13, -1.76, 13.18], [-7.66, -2.65, 14.31], [-7.65, -0.89, 15.5], [-6.12, -1.78, 17.53], [-9.19, 1.77, 6.56], [-9.19, -0.0, 7.7], [-7.66, 0.89, 8.84], [-9.19, 1.77, 11.01], [-7.66, 0.89, 13.2], [-9.18, -0.0, 14.33], [-9.19, 1.75, 15.5], [-7.79, 0.71, 17.62], [-4.6, -0.88, 6.56], [-4.59, -2.65, 7.7], [-3.06, -1.77, 8.84], [-4.6, -0.88, 11.01], [-3.05, -1.76, 13.18], [-4.6, -2.65, 14.28], [-4.59, -0.89, 15.47], [-3.08, -1.77, 17.62], [-6.13, 1.77, 6.56], [-6.13, -0.0, 7.7], [-4.59, 0.89, 8.84], [-6.13, 1.77, 11.01], [-4.59, 0.89, 13.19], [-6.12, 0.01, 14.33], [-6.12, 1.77, 15.48], [-4.44, 0.8, 17.58], [-7.66, 4.42, 6.56], [-7.66, 2.65, 7.7], [-6.13, 3.54, 8.84], [-7.66, 4.42, 11.01], [-6.13, 3.54, 13.19], [-7.65, 2.65, 14.35], [-7.66, 4.43, 15.51], [-6.36, 3.66, 17.69], [-3.06, 1.77, 6.56], [-3.06, -0.0, 7.7], [-1.53, 0.89, 8.84], [-3.06, 1.77, 11.01], [-1.53, 0.89, 13.2], [-3.06, 0.01, 14.34], [-3.07, 1.78, 15.5], [-1.49, 0.89, 17.68], [-4.6, 4.42, 6.56], [-4.59, 2.65, 7.7], [-3.06, 3.54, 8.84], [-4.6, 4.42, 11.01], [-3.06, 3.53, 13.19], [-4.6, 2.66, 14.33], [-4.6, 4.43, 15.45], [-3.14, 3.35, 17.62], [-6.13, 7.08, 6.56], [-6.13, 5.31, 7.7], [-4.59, 6.19, 8.84], [-6.13, 7.08, 11.01], [-4.6, 6.2, 13.18], [-6.13, 5.3, 14.32], [-6.15, 7.08, 15.44], [-4.62, 6.45, 17.47], [-7.66, -6.19, 6.56], [-10.72, 2.65, 7.7], [-9.19, 3.54, 8.84], [-7.66, -6.19, 11.01], [-9.19, 3.53, 13.21], [-3.07, 10.61, 14.35], [-7.68, -6.19, 15.49], [-9.26, 3.48, 17.6], [-1.53, 4.42, 6.56], [-1.53, 2.65, 7.7], [-7.66, -4.42, 8.84], [-1.53, 4.42, 11.01], [-7.66, -4.43, 13.19], [-1.53, 2.66, 14.33], [-1.53, 4.43, 15.46], [-7.4, -4.5, 17.5], [-3.06, 7.08, 6.56], [-3.06, 5.31, 7.7], [-9.19, -1.77, 8.84], [-3.06, 7.08, 11.01], [-9.19, -1.77, 13.18], [-3.06, 5.3, 14.31], [-3.05, 7.06, 15.45], [-9.16, -1.66, 17.66], [-1.53, -0.88, 6.56], [-4.59, 7.96, 7.7], [-3.06, 8.85, 8.84], [-1.53, -0.88, 11.01], [-3.06, 8.85, 13.2], [-4.59, 7.97, 14.34], [-1.54, -0.88, 15.5], [-3.22, 8.85, 17.6], [-2.44, 0.52, 31.9], [-2.65, 2.92, 30.4], [-4.62, 1.53, 28.32], [-4.84, 3.93, 26.59], [-2.64, 2.89, 25.0], [-5.58, 4.46, 21.96], [-4.68, 4.71, 19.19], [-4.19, -3.27, 31.9], [-4.4, -0.87, 30.4], [-6.37, -2.26, 28.32], [-6.59, 0.14, 26.59], [-4.41, -0.87, 25.02], [-7.54, -3.28, 21.72], [-6.15, 1.57, 19.19], [-3.09, 7.73, 31.9], [-3.31, 10.13, 30.4], [-2.22, -1.88, 28.32], [-2.43, 0.52, 26.59], [-3.31, 10.11, 25.0], [-3.45, 8.26, 22.05], [-2.07, 0.61, 20.0], [-9.0, 3.56, 31.9], [-6.15, -4.66, 30.4], [-8.13, -6.05, 28.32], [-8.34, -3.65, 26.59], [-6.17, -4.65, 24.98], [-7.89, -6.37, 21.92], [-8.84, -3.61, 19.23], [-4.84, 3.94, 31.9], [-5.06, 6.33, 30.4], [-7.03, 4.95, 28.32], [-4.19, -3.27, 26.59], [-5.08, 6.37, 24.98], [-3.34, -3.3, 22.17], [-4.51, -2.63, 19.51], [-8.35, -3.65, 31.9], [-8.56, -1.25, 30.4], [-2.87, 5.32, 28.32], [-3.09, 7.72, 26.59], [-8.56, -1.24, 24.98], [-2.59, 5.42, 22.92], [-9.75, 0.11, 19.61], [-6.6, 0.14, 31.9], [-6.81, 2.54, 30.4], [-8.78, 1.15, 28.32], [-9.0, 3.55, 26.59], [-6.82, 2.52, 24.98], [-8.16, 2.73, 22.08], [-8.96, 4.3, 19.88]], "largest_force_eV_per_A": 0.051}, "notes_on_the_results": {"warnings": ["The joined cell has rearranged, moving an atom of Bi in Bi₃Se₄ by 3.2 Å, and another search could end elsewhere.", "The crystals have begun to react or mix, and the values include that. These atoms have lost at least half of their shortest bonds to their own crystal, and are bonded to the other: 6 Se of Bi₃Se₄ (from Bi to Ga).", "In the joined cell, through much of the slab of Bi₃Se₄, some distances between neighbours have changed by about 1.0 Å beyond any strain, so it may no longer have the structure that is named."]}, "run_times": ["structure search with the learned potential PET-MAD and D3 (153 atoms): 281 s on 16 vCPUs (AMD EPYC).", "r²SCAN+rVV10 relaxation of a slab in our DFT code, 3 runs (49 to 153 atoms): 69 to 334 s each on 16 vCPUs (AMD EPYC, Intel Xeon).", "r²SCAN+rVV10 single point of a slab in our DFT code (153 atoms): 263 s on 60 vCPUs (Intel Xeon).", "r²SCAN+rVV10 single point of a slab in our DFT code, 2 runs (49 to 104 atoms): 62 to 188 s each on 16 vCPUs (AMD EPYC)."]}